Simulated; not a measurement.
{"formula": "ScTiSi", "space_group": "P-62m", "property": "electric field gradients and quadrupole couplings", "method": {"name": "r²SCAN", "program": "dft", "known_error": "In our tests on 74 crystals, none a known magnet or with a U, 83 quadrupole couplings lay typically 10% from the measured ones, but small ones can be far off, and in four salts with nearly degenerate d orbitals Fe's Mössbauer splittings were mostly 1.6 to 3 times too large."}, "notes": ["The gradients are for atoms at rest. Vzz is the tensor's principal value of largest size. A coupling is the size of eQVzz/h, for the isotope's tabulated quadrupole moment Q (Stone, IAEA, INDC(NDS)-0833, 2021). A site's number counts its element's sites in the structure's order.", "The gradients are those of the magnetic state, whose order, uneven filling of the orbitals or slight distortion can give a site a gradient or an asymmetry that the structure's symmetry forbids. Where it makes a site's atoms differ, the largest is given. An NQR line leaves out the hyperfine field of that order, which would split it.", "The remaining notes are on the crystal's structure and ground state.", "r²SCAN can give a metal moments that are too large, or that the real one lacks, and can choose the wrong order."], "caution": "Some of these results are doubtful; see the notes after them.", "structure": {"cell": {"a": 6.976, "c": 3.836}, "sites": [["Sc", "3f", 0.4077, 0, 0], ["Ti", "3g", 0.753, 0, 0.5], ["Si", "1a", 0, 0, 0], ["Si", "2d", "1/3", "2/3", 0.5]], "relaxed_in": "r²SCAN", "starting_structure": "a calculated one from the Alexandria database"}, "values": {"sites": {"Sc": {"Vzz_1e21_V_per_m2": -0.91, "asymmetry": 0.74, "Vzz_axis": "at right angles to c (towards a neighbouring Si)", "isotope": "45Sc", "quadrupole_coupling_size_MHz": 4.83, "highest_NQR_line_MHz": 0.973}, "Ti": {"Vzz_1e21_V_per_m2": -2.39, "asymmetry": 0.14, "isotope": "49Ti", "quadrupole_coupling_size_MHz": 14.3, "highest_NQR_line_MHz": 3.05}, "Si1": {"Vzz_1e21_V_per_m2": -1.54, "asymmetry": 0.0}, "Si2": {"Vzz_1e21_V_per_m2": 1.81, "asymmetry": 0.0}}}, "ground_state": {"method": "r²SCAN", "program": "dft", "energy_above_hull_meV_per_atom": 65, "magnetic_order": "ferromagnetic"}, "notes_on_the_results": {"notes": ["At Ti, Si1 and Si2, a coarser mesh of k-points may change the gradient by up to a quarter, or by 0.04 × 10²¹ V/m² where it is small.", "The remaining notes are on the crystal's structure and ground state.", "The crystal lies 65 meV per atom above another structure of this formula, one built by analogy with a form of LuTiSi, in space group P4/nmm."]}, "run_times": {"this_property": ["r²SCAN single point with electric field gradients, 2 runs (9 atoms, spin-polarised): 38 s (3,024 k-points) and 69 s (1,377 k-points) on 16 vCPUs."]}}